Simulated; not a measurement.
{"title": "H• breaking the Si–Si back bond of (*Si)(*SiF)₂SiF, on Si(110), with one F on each top Si atom", "sort": "a radical's attack on a back bond", "process": "chemical etching, by neutral molecules or atoms in a vacuum, with no ions, light or solvent", "equation": "(*Si)(*SiF)₂SiF + H(g) → (*SiF)₂SiHF + *Si•", "notation": "A star marks an atom that is bound to the rest of the solid, a dot a dangling bond, and (g) one molecule or atom in the gas.", "surface": "Si(110), with one F on each top Si atom. It was made from the H-ended face, with F in place of each H.", "molecules": ["H, hydrogen atom"], "series": [{"series": "A radical breaks one of a surface atom's bonds (the surface: Si(110), with one F on each top Si atom; the site: 1; the bond: to *Si (a back bond); the atom's end groups: F; the atom's bonds to the solid: 3; the atom that the radical attacks: the reacting one)", "what_changes": "the etchant", "here": "H"}, {"series": "A radical breaks one of a surface atom's bonds (the etchant: H; the surface: Si(110), with one F on each top Si atom; the site: 1; the atom's end groups: F; the atom's bonds to the solid: 3; the atom that the radical attacks: the reacting one; the kind of bond: one to the solid)", "what_changes": "the bond", "here": "to *Si (a back bond)"}, {"series": "A radical breaks one of a surface atom's bonds (the etchant: H; the atom's end groups: F; the atom's bonds to the solid: 3; the atom that the radical attacks: the reacting one; the kind of bond: one to the solid)", "what_changes": "the surface and its site, and where an atom has unlike bonds the one that breaks", "here": "Si(110), with one F on each top Si atom; site 1; (*Si)(*SiF)₂SiF; bond to *Si (a back bond)"}, {"series": "A radical breaks one of a surface atom's bonds (the etchant: H; the surface: Si(110), with one F on each top Si atom; the site: 1; the atom's end groups at first: F; the atom that the radical attacks: the reacting one; the kind of bond: one to the solid; the earlier steps' gas: F₂)", "what_changes": "the number of earlier steps on that atom, and where an atom has unlike bonds the one that breaks", "here": "0, (*Si)(*SiF)₂SiF, bond to *Si (a back bond)"}], "method": {"slab": "The slab was cut from the bulk crystal, with 5 atomic layers and an H-capped back. The lowest layer and its H are held. For this record DFT relaxed all but the 24 held atoms of the slab's 84 (Si₆₀H₁₂F₁₂), in a periodic cell of 11.53 by 10.87 Å at 90° (1.25 nm²) that is 25 Å high. The cell's sides and the held atoms' places were set beforehand, with our DFT code, another plane-wave PAW code.", "dft": "Plane-wave PAW DFT in VASP 6.6.1, with a cutoff of 500 eV, a 2×2 mesh of k-points shifted from Γ by 0.5 and 0.5 of a step, Gaussian smearing of 0.01 eV and a dipole correction. Each gas is one molecule in a box, at the same cutoff. The PAW datasets are VASP's F_GW_new, H_GW and Si, whose projectors are applied in real space on slabs. Structures were converged on r²SCAN+rVV10's own forces, to 0.03 eV/Å unless a doubt says otherwise, by our optimiser, in which a learned potential only chooses the next point. Each energy is then a single point from a fresh start, with its total moment held at a whole number. Where a closed shell on a slab had orbitals that polarise easily, or a narrow gap, a start with opposed moments was tried too, and a triplet if that won, if the gap was narrow or, in r²SCAN+rVV10, if one atom had filled and empty levels close together. A molecule with a small gap was tried at other total moments. Other methods began from r²SCAN+rVV10's moments, and on a slab kept an open shell's total. The lowest state is given, and that search can miss a lower one. The values in HSE06-D3(BJ), rev-vdW-DF2 and RPBE are such single points on r²SCAN+rVV10's structures, and not those methods' own minima or saddles. RPBE has no dispersion term, so can put a state that dispersion binds, as it does a large adsorbed molecule, far too high. Short launches in RPBE start each run, seed its spins, and print the charges of r²SCAN+rVV10's orbitals, which they then hold still. Their energies and forces, of which VASP can warn, aren't used. HSE06's exact exchange is on VASP's coarser grid (PRECFOCK = Fast), which by an estimate puts about 1% of such cases off by 0.02 to 0.05 eV, or over 10% of a small value.", "search": "Paths were searched with the potential PET-MAD (PET-MAD-S 1.6, learned from r²SCAN without spin), with D3(BJ) added. From 1 choice of reacting atoms it relaxed 80 poses with the bonds half made, tried to climb from 1 of them to saddles, and drove the bonds from 10 other starts, and found 10 paths, repeats included. One of the lowest paths was then tried in DFT. A lower path, or another reaction altogether, may exist. Any barrier between the gas and the path's start wasn't searched for in DFT. Beside those counts, a second search from 21 new starts, with another learned potential, offered DFT one further path. Paths that begin after some other reaction were refused. The lowest product was also sought by a second search, from new starts.", "clusters": "A value “on a cluster” is the slab's in HSE06-D3(BJ), plus the named method's less HSE06-D3(BJ)'s on H16FSi7, which is cut from each structure around the reacting atoms, with H on its 15 cut bonds. A gas is its own cluster. Those runs are PySCF's, all-electron and scalar-relativistic (X2C), with density fitting and no counterpoise correction. The functionals are in x2c-TZVPPall with added diffuse functions, and the VV10 and rVV10 terms are evaluated on densities that were converged without them. CCSD(T) is on restricted Hartree–Fock orbitals in x2c-TZVPPall, with a frozen core, and without the empty natural orbitals that MP2 and HSE06 hardly fill. MP2 adds those orbitals and the step to x2c-QZVPPall with diffuse functions, without extrapolating. Whatever the cluster leaves out, such as most of a molecule's binding by dispersion, stays the hybrid's. As a test of the cut, the change from r²SCAN+rVV10 to HSE06-D3(BJ) in the reaction energy differs by 0.02 eV between cluster and slab, or 2% of that value. In six steps of deposition, ωB97M-V's values on a cluster lay a mean 0.07 eV (6%) from its values on the whole slab in our DFT code, mostly binding more, and 0.19 eV (25%) for one adsorption.", "zero_point_terms": "They are harmonic, from the vibrations of 9 atoms at and around the reacting bonds, with all the others held. DFT's are from central differences of 0.03 Å, which soften the turning of an X–H, so that a free H₂'s or HF's reads up to about 200i cm⁻¹. "}, "known_errors": ["For five abstractions of H from silanes and germane by H or Br atoms in the gas, whose measured activation energies are 0.03 to 0.22 eV, r²SCAN+rVV10 and HSE06-D3(BJ) gave no barrier, and CCSD(T) on r²SCAN+rVV10's paths was 67% too low, so all missed our mark. The highest step of one atom's removal didn't predict the measured activation energies of eight whole etches of Si and SiO₂, and missed our mark. Three of those, all by halogens or their atoms, had a stage for which no path to a stable product was found, and the other five were off by 0.8 eV on average (about 80%). These checks, and any counts of repeated searches, are from calculations in our DFT code, another code. The quickest 26 of 28 steps that were searched afresh in both codes had the same sort of outcome, though in one a search found only a part of the path. Their r²SCAN+rVV10 barriers and other energies differed by a mean 0.018 eV (under 2%), and by at most 0.05 eV but for two reaction energies (0.13 and 0.28 eV), whose searches probably found different products. The other 2 weren't compared.", "In a random 44 steps with a whole barrier, a harder search from another seed moved that by a mean 0.04 eV (3%), and lowered no highest saddle by over 0.05 eV, but in two it found only a barrier 0.3 or 0.5 eV (5 or 48%) higher. Of eight with a partial or stray path, it lowered one by 1.05 eV (75% of those barriers' mean). Of 11 with no barrier, it gave a saddle in one. ", "Energies are electronic ones, extrapolated to no smearing, with no zero-point, thermal or entropy terms and no spin–orbit coupling. They hold for this slab and coverage, and the slab's size wasn't varied for this case."], "doubts": ["Semilocal DFT spreads an unpaired electron too widely, which usually lowers a radical's barriers, and can remove them."], "reacting_bonds": {"mechanism_searched": "The radical binds to the reacting Si atom, and the bond parts. An attack on the bond's other atom is another step.", "site_and_mechanism": "directly", "bonds_to_form": ["Si49–H85"], "bonds_to_break": ["Si49–Si46"]}, "outcome": "No barrier was found along this path. DFT followed it downhill to the reacted state. It starts 0.07 eV below the reactants apart, with the gas's nearest atom 2.7 Å from one of the surface's. That took a rough scan of the bonds' lengths out of a shallow minimum, which rose by no more than 0.01 eV.", "values": [{"quantity": "barrier from the path's start to its end", "definition": "No saddle was found, in r²SCAN+rVV10. The other methods didn't test that.", "eV": {"r²SCAN+rVV10": 0.0}}, {"quantity": "reaction energy", "definition": "The energy of the path's end less that of the reactants apart. It's negative where the step releases energy. The product is the minimum in which this path ends, and may not be the lowest.", "eV": {"r²SCAN+rVV10": -0.99, "CCSD(T) on a cluster": -0.9, "HSE06-D3(BJ)": -0.85, "rev-vdW-DF2": -1.05, "RPBE": -0.81, "ωB97M-V on a cluster": -0.93}, "agreement": "The slab's 3 methods with dispersion agree on the sign, and span 0.20 eV, or 20% of r²SCAN+rVV10's value. RPBE, without dispersion, has the same sign as r²SCAN+rVV10.", "zero_point_term_to_add_eV": {"r²SCAN+rVV10": 0.19}}], "notes": ["A separate search over sites and conformers found no product of this equation alone that lies more than 0.05 eV below this path's."], "states": {"about": "All of these are r²SCAN+rVV10's, unless a key names another method. An atom's number is its place in the cell, and a bonded neighbour is any atom within about 1.3 times the sum of the covalent radii, which at a saddle can be a mere contact. Energies count from the surface before the step, with any arriving gas far away. Stiff vibrations are the harmonic ones above 1300 cm⁻¹, of the atoms around the reacting bonds alone. An atom's moment is that within its Voronoi cell. A slab's gap and edges are those of the whole thin slab at its k-points, surface states and underside included, so they aren't the material's own. Those points omit Γ, so they can overstate even the slab's gap, and serve only to compare states. The dipole is the whole cell's, and is positive where its positive end is on top. Bader's charges are left out where their basins were doubtful, and on a slab with covalent bonds between like atoms, where their signs can mislead. Hirshfeld's are on another scale, and are usually several times smaller. ", "in_order": [{"state": "the surface before the step", "is": "a minimum", "lengths_Å": {"Si49–Si46": 2.36}, "bonded_neighbours_Å": {"Si46": "Si28 2.35, Si49 2.36, Si37 2.36, Si39 2.36", "Si49": "F73 1.60, Si56 2.35, Si58 2.35, Si46 2.36"}, "hirshfeld_charges_e": {"Si46": -0.01, "Si49": 0.18}, "gap_eV": {"r²SCAN+rVV10": 2.0, "HSE06-D3(BJ)": 2.43}, "band_edges_from_the_vacuum_eV": {"r²SCAN+rVV10": {"highest_filled": -7.01, "lowest_empty": -5.02}, "HSE06-D3(BJ)": {"highest_filled": -7.38, "lowest_empty": -4.95}}, "dipole_e_Å": -1.21}, {"state": "the arriving gas", "is": "an atom of H", "bonded_neighbours_Å": {"H85": "none"}, "hirshfeld_charges_e": {"H85": 0.0}, "moments_muB": {"molecule": 1.0, "H85": 1.0}}, {"state": "the path's start", "is": "no minimum, but the point from which DFT's free relaxation began, as the potential's search placed it", "energy_eV": -0.07, "lengths_Å": {"Si49–H85": 3.2, "Si49–Si46": 2.36}}, {"state": "the path's end", "is": "a minimum", "energy_eV": -0.99, "lengths_Å": {"Si49–H85": 1.49, "Si49–Si46": 3.56}, "stiff_vibrations_per_cm": [2203], "bonded_neighbours_Å": {"Si46": "Si28 2.32, Si37 2.33, Si39 2.33", "Si49": "H85 1.49, F73 1.61, Si58 2.36, Si56 2.36", "H85": "Si49 1.49"}, "hirshfeld_charges_e": {"Si46": 0.04, "Si49": 0.25, "H85": -0.05}, "moments_muB": {"cell": 1.0, "Si46": 0.58}, "gap_eV": {"r²SCAN+rVV10": 1.11, "HSE06-D3(BJ)": 1.48}, "dipole_e_Å": -1.08}]}, "structures": {"about": "Positions in Å of the reacting groups and the atoms that hold them, with the vacuum along +z. The minima and saddles are r²SCAN+rVV10's. The slab is periodic in its plane, so two bonded atoms may be printed a cell apart.", "the path's start": "Si28 5.77 4.08 11.03; Si37 3.85 1.36 12.96; Si39 7.68 1.36 12.96; Si46 5.76 2.73 12.95; Si49 5.76 4.09 14.88; Si56 3.84 5.43 14.88; Si58 7.69 5.43 14.88; F73 5.77 3.09 16.14; H85 5.75 5.19 17.89", "the path's end": "Si28 5.76 4.09 11.02; Si37 3.84 1.34 12.98; Si39 7.69 1.34 12.98; Si46 5.76 2.66 12.85; Si49 5.77 4.61 15.84; Si56 3.78 5.55 14.98; Si58 7.75 5.55 14.98; F73 5.77 3.00 15.73; H85 5.77 4.94 17.29"}, "run_times": ["search for the step's paths with the learned potential PET-MAD and D3(BJ) (85 atoms): 318 s on 16 vCPUs (AMD EPYC).", "starts for a second search with the learned potential PET-MAD and D3(BJ) (85 atoms): 111 s on 8 vCPUs (AMD EPYC).", "searches for saddles and their ends with a learned potential, and not DFT (85 atoms): 23 s on one shared H100.", "single points on a second search's paths with the learned potential PET-MAD and D3(BJ) (85 atoms): 31 s on 4 vCPUs (AMD EPYC).", "search for the lowest product with the learned potential PET-MAD and D3(BJ) (85 atoms): 214 s on 16 vCPUs (Intel Xeon).", "first guesses at the step's saddles with the learned potential PET-MAD and D3(BJ) (85 atoms): 139 s on 16 vCPUs (Intel Xeon).", "relaxations with a learned potential, and not DFT (85 atoms): 15 s on one shared H100.", "checks of the proposed structures with the learned potential PET-MAD and D3(BJ) (85 atoms): 30 s on 8 vCPUs (AMD EPYC).", "single points of a molecule or a capped cluster in HSE06-D3(BJ), ωB97M-V, r²SCAN+rVV10, in a triple-zeta basis, in PySCF, 3 runs (1 to 24 atoms): 7 to 406 s each on 8 vCPUs (AMD EPYC, Intel Xeon).", "CCSD(T) of a molecule or a capped cluster in a triple-zeta basis, with MP2 in a quadruple-zeta one, in PySCF (23 atoms): 521 s on 16 vCPUs (Intel Xeon).", "CCSD(T) of a molecule or a capped cluster in a triple-zeta basis, with MP2 in a quadruple-zeta one, in PySCF (1 atoms): 4 s on 8 vCPUs (AMD EPYC).", "CCSD(T) of a molecule or a capped cluster in a triple-zeta basis, with MP2 in a quadruple-zeta one, in PySCF (24 atoms): 3,488 s on 32 vCPUs (Intel Xeon)."]}